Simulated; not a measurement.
{"formula": "LiTlPbF6", "space_group": "P312", "property": "effective masses", "method": {"name": "r²SCAN without spin–orbit coupling or phonons, as the bare bands' conductivity masses, averaged over each edge's carriers at 300 K", "program": "The DFT code and BoltzTraP2 26.3.1", "known_error": "In our tests against HSE06 with spin–orbit coupling, r²SCAN's mean masses were 8% off for the electrons of 12 semiconductors and 13% off for the holes of nine, which were mostly too light."}, "notes": ["A carrier's mass is the harmonic mean over directions.", "The distance to the next band is the least at one k-point, among the states within 0.1 eV of the edge.", "Spin–orbit coupling on its heavy atoms can change the masses markedly.", "Coordinates of k are in the reciprocal axes of the conventional cell.", "The remaining notes are on the crystal's structure and ground state.", "The gap of a halide in r²SCAN is typically 25 to 35% too narrow, by our tests."], "values": {"electron_mass_mₑ": 0.98, "electron_masses_by_direction_mₑ": {"in the ab plane": 1.1, "along c": 0.86}, "electron_density_of_states_mass_mₑ": 0.93, "effective_density_of_conduction_states_at_300_K_per_cm3": 2.3e+19, "conduction_bottom_at": "A", "distance_to_the_next_conduction_band_eV": 3.58, "hole_mass_mₑ": 1.4, "hole_masses_by_direction_mₑ": {"in the ab plane": 1.6, "along c": 1.1}, "hole_density_of_states_mass_mₑ": 2.1, "effective_density_of_valence_states_at_300_K_per_cm3": 7.6e+19, "valence_top_at": "near k = (0.66, −0.33, 0.2)", "distance_to_the_next_valence_band_eV": 1.47}, "structure": {"cell": {"a": 5.482, "c": 5.301}, "sites": [["Li", "1a", 0, 0, 0], ["Tl", "1c", "1/3", "2/3", 0], ["Pb", "1f", "2/3", "1/3", 0.5], ["F", "6l", 0.0168, 0.3164, 0.2187]], "relaxed_in": "r²SCAN", "starting_structure": "a calculated one from the Alexandria database"}, "ground_state": {"method": "r²SCAN", "program": "dft", "energy_above_hull_meV_per_atom": 51, "magnetic_order": "none"}, "run_times": {"this_property": ["r²SCAN single point with band energies, 3 runs (9 atoms, 81 k-points): from 4 s (bands at 1 k-point) to 16 s (bands at 78 k-points) on 4 vCPUs, summing to 33 s.", "r²SCAN single point with band energies, 3 runs (9 atoms, 81 k-points): from 9 s (bands at 235 k-points) to 12 s (bands at 320 k-points) on 16 vCPUs (Intel Xeon), summing to 32 s.", "BoltzTraP2, band interpolation and Boltzmann transport (9 atoms, 2 bands, 338 irreducible k-points): 7 s on 4 vCPUs (AMD EPYC).", "Together these used 11 vCPU-minutes."]}}